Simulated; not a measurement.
{"formula": "BaPtO2", "space_group": "Cmcm", "property": "spin–orbit splittings at the band edges", "method": {"name": "r²SCAN with spin–orbit coupling", "program": "dft", "known_error": "In our tests on 11 semiconductors with no atom heavier than tellurium, r²SCAN's split-off energies were typically 5% under the measured ones (in Carrier and Wei, arXiv:cond-mat/0403409), while its gaps are usually too narrow, and its spin splittings have had only one test against measurement (Sakano et al., arXiv:1205.3005)."}, "notes": ["The bands, and so the gap, were made self-consistent with spin–orbit coupling, with no atom moved.", "The crystal has an inversion, which with time reversal keeps every level twofold, so no band's spins are split.", "Coordinates of k are in the reciprocal axes of the conventional cell."], "caution": "The crystal's structure or ground state is in some doubt; see the notes after the results.", "structure": {"cell": {"a": 5.78, "b": 9.085, "c": 5.567}, "sites": [["Ba", "4c", 0, 0.345, 0.25], ["Pt", "4a", 0, 0, 0], ["O", "8g", 0.2272, 0.0816, 0.25]], "relaxed_in": "r²SCAN", "starting_structure": "a calculated one from the Alexandria database"}, "values": {"r²SCAN_gap_without_the_coupling_eV": 1.09, "r²SCAN_gap_with_the_coupling_eV": 1.06, "valence_top_at": "zone-boundary point k = (0, 1, 0)", "conduction_bottom_at": "Γ", "valence_spin_splitting_meV": 0, "valence_spin_splitting_coefficient_α_eV_Å": 0, "conduction_spin_splitting_meV": 0, "conduction_spin_splitting_coefficient_α_eV_Å": 0}, "ground_state": {"method": "r²SCAN", "program": "dft", "energy_above_hull_meV_per_atom": 75, "magnetic_order": "none"}, "notes_on_the_results": {"notes": ["Without the coupling, neither edge is a threefold level that lies clear of the other bands, so no split-off energy is given.", "The remaining notes are on the crystal's structure and ground state.", "Another structure of this formula, one from our own calculations in space group Cmcm too but with its atoms arranged differently, lies 29 meV per atom below the crystal.", "In our tests on compounds of Rh, Ir, Pd, Pt or Au with oxygen or a halogen, so narrow a gap in r²SCAN was typically 45 to 65% narrower than HSE06's, which may itself be too wide."]}, "run_times": {"this_property": ["r²SCAN+SOC single point with band energies (8 atoms, 60 k-points, with a search for the band edges over many further k-points): 13 s on 16 vCPUs (AMD EPYC)."]}}